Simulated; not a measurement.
{"formula": "ZnSn2Se4", "space_group": "C2", "property": "spin–orbit splittings at the band edges", "method": {"name": "r²SCAN with spin–orbit coupling", "program": "dft", "known_error": "In our tests on 11 semiconductors with no atom heavier than tellurium, r²SCAN's split-off energies were typically 5% under the measured ones (in Carrier and Wei, arXiv:cond-mat/0403409), while its gaps are usually too narrow, and its spin splittings have had only one test against measurement (Sakano et al., arXiv:1205.3005)."}, "notes": ["The bands, and so the gap, were made self-consistent with spin–orbit coupling, with no atom moved.", "Coordinates of k are in the reciprocal axes of the conventional cell."], "caution": "Some of these results are doubtful; see the notes after them.", "values": {"r²SCAN_gap_without_the_coupling_eV": 0.28, "r²SCAN_gap_with_the_coupling_eV": 0.26, "valence_top_at": "near k = (0.01, 1, 0.22)", "conduction_bottom_at": "near k = (1, 0, −0.49)", "valence_spin_splitting_meV": 37, "conduction_spin_splitting_meV": 6, "conduction_spin_splitting_coefficient_α_eV_Å": 0.25}, "structure": {"cell": {"a": 8.092, "b": 9.977, "c": 6.256, "beta": 127.75}, "sites": [["Zn", "2a", 0, 0, 0], ["Sn", "2b", 0, 0.2877, 0.5], ["Sn", "2b", 0, 0.749, 0.5], ["Se", "4c", 0.2312, 0.8726, 0.9487], ["Se", "4c", 0.2304, 0.0944, 0.4684]], "relaxed_in": "r²SCAN+rVV10", "starting_structure": "a calculated one from the Alexandria database"}, "ground_state": {"method": "r²SCAN+rVV10", "program": "dft", "energy_above_hull_meV_per_atom": 112, "magnetic_order": "none"}, "notes_on_the_results": {"notes": ["r²SCAN's gap with the coupling, 0.26 eV, is well under HSE06's with spin–orbit coupling, 0.50, which can make the spin splittings many times too large.", "Without the coupling, neither edge is a threefold level that lies clear of the other bands, so no split-off energy is given.", "Spins at the valence edge: the band's two branches lie 37 meV apart, with their spins along [2 0 1]. The edge is a valley away from the k-points at which time reversal makes them meet, so it has no linear coefficient. Of such points the band comes nearest to the edge at the zone-boundary point k = (0, 1, 0), 330 meV lower, near which its branches part by 2αk, with α of 0.11 eV Å along [0 1 0], 0.09 along [1 0 1], and next to nothing at right angles to both.", "Spins at the conduction edge: the band's two branches lie 6.1 meV apart. The edge lies 0.013 Å⁻¹ from the zone-boundary point k = (1, 0, −0.5), where time reversal makes them meet, and 1.2 meV lower than the band there. Near that point they part by 2αk, with a linear coefficient α of 0.25 eV Å roughly along [2 0 3], 0.09 roughly along [1 0 −1], and next to nothing at right angles to both. The spins mix Rashba's pattern with a radial one. Their component along any one axis makes up at most 86% of their squared length, with each direction of k weighted by its splitting squared. Rashba's pattern makes up 77% of the spins' squared length, with the same weights.", "The remaining notes are on the crystal's structure and ground state.", "In r²SCAN+rVV10, a gap as narrow as this crystal's is often half the real one, or less."]}, "run_times": {"this_property": ["r²SCAN single point, 2 runs (7 atoms): 10 s (60 k-points) and 18 s (192 k-points) on 4 vCPUs (AMD EPYC).", "r²SCAN single point with band energies (7 atoms, 5×5×5 k-mesh, bands at 204 k-points): 13 s on 16 vCPUs (AMD EPYC).", "r²SCAN single point with band energies, 2 runs (7 atoms, 5×5×5 k-mesh): 16 s (bands at 38 k-points) and 27 s (bands at 55 k-points) on 4 vCPUs (AMD EPYC).", "r²SCAN+SOC single point with band energies (7 atoms, 72 k-points, with a search for the band edges over many further k-points): 31 s on 16 vCPUs (AMD EPYC).", "Together these used 16 vCPU-minutes."]}}